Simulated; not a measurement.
{"formula": "Zr2Sb", "space_group": "I4/mmm", "property": "plasma frequency and Fermi velocity", "method": {"name": "r²SCAN", "program": "The DFT code and BoltzTraP2 26.3.1", "known_error": "In our tests on 28 metals, its plasma frequencies missed the measured ones by 13% in the median and were mostly too high, most of all in the magnets Fe and FeSn, at 1.7 and 2.6 times the measured."}, "notes": ["BoltzTraP2 interpolated the bands from 351 irreducible k-points. The sums over the Fermi surface are at 300 K, without spin–orbit coupling. The plasma frequency is Drude's, unscreened. All electrons are taken to have one mean free path λ, which isn't calculated. Correlations that make electrons heavier are left out."], "structure": {"cell": {"a": 4.134, "c": 15.932}, "sites": [["Zr", "4c", 0, 0.5, 0], ["Zr", "4e", 0, 0, 0.177], ["Sb", "4e", 0, 0, 0.3615]], "relaxed_in": "r²SCAN", "starting_structure": "a calculated one from the Materials Project"}, "values": {"plasma_frequency_eV": 3.62, "rms_fermi_velocity_1e5_m_per_s": 4.27, "resistivity_times_mean_free_path_1e-16_ohm_m2": 17.4, "lowest_plasma_frequency_eV": 2.5, "highest_plasma_frequency_eV": 4.07, "resistivity_times_mean_free_path_along_best_axis_1e-16_ohm_m2": 14.3, "resistivity_times_mean_free_path_along_worst_axis_1e-16_ohm_m2": 31.2}, "ground_state": {"method": "r²SCAN", "program": "dft", "energy_above_hull_meV_per_atom": 0, "magnetic_order": "none"}, "notes_on_the_results": {"notes": ["The plasma frequency is 4.07 eV in the ab plane and 2.50 along c, with a root mean square of 3.62.", "The resistivity times λ is 14.3 × 10⁻¹⁶ Ω m² in the ab plane and 31.2 along c, with a harmonic mean of 17.4."]}, "run_times": {"this_property": ["r²SCAN single point with band energies, 2 runs (6 atoms, 400 k-points): 5 s (bands at 60 k-points) and 9 s (bands at 161 k-points) on 4 vCPUs (AMD EPYC).", "r²SCAN single point with band energies, 3 runs (6 atoms, 400 k-points): from 5 s (bands at 351 k-points) to 9 s (bands at 320 k-points) on 16 vCPUs, summing to 19 s.", "BoltzTraP2, band interpolation and Boltzmann transport, 3 runs (6 atoms, 5 bands): from 3 s (60 irreducible k-points) to 4 s (351 irreducible k-points) on 4 vCPUs (Intel Xeon), summing to 10 s.", "Together these used 6.7 vCPU-minutes."]}}